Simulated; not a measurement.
{"subject": "A step of wet etching: the Cd–S bond of Cd(OH)(H₂O)₂–SH, attacked in water by HF, with 3 further water molecules", "context": "The cluster is a free molecule that stands for one site of CdS, with no lattice to hold it. A metal starts with at most four neighbours here, fewer than it has in many solids, and so may react far more easily than its film. Its levels include its uptake of water, which is taken to be fast, so they aren't like for like with a nonmetal's. It can take up only the case's own few waters, which it shares with any second metal, so it may still have too few. The etchant is met in dilute HF. Clusters and etchants are crossed systematically, so this needn't be a workable etch, and one step's rate isn't a film's etch rate.", "cluster_smiles": "[OH][Cd:1](<-[OH2])(<-[OH2])[SH:2]", "etchant_smiles": "[FH:3]", "numbered_atoms": "1 is the centre, 2 leaves it, and 3 or an atom like it attacks. Protons on N, O, S and halogens are free to move, so the names are of the starting forms.", "total_charge": 0, "method": {"search": "A learned potential (OrbMol-v2), with a correction for the solvent that we fitted to DFT, searched at random for the complexes, intermediates and saddles, with protons passing directly or by way of the other molecules. It kept only paths on which the named etchant breaks the named bond, though a water may bind the centre too, and which leave the cluster's other bonds whole. So an attack by another of the molecules, on another bond or on a capping group may be faster. Most of that search ran on a quicker network that we taught to copy the potential, which then refined the lowest. A second search tried more of the waters on each metal, and other ways of sharing them and their protons, at the minima and saddles of the likelier paths, and a third did so again at those that then seemed to decide the barrier. DFT converged those that seemed clearly lower, and ωB97M-V chose among them. B3LYP-D4 binds each of a metal's ligands about 10 kJ/mol more weakly than ωB97M-V. That, and its liking for H₃O⁺, were then allowed for in choosing those forms, the paths and the side wells. All structures are closed shells, so no path by way of radicals, or of the solid's own electrons and holes, was searched.", "structures_and_vibrations": "B3LYP-D4 in PySCF, in a C-PCM continuum of water with SMD's radii (but at least 2 Å for metals), then converged the lowest candidates, followed each saddle downhill to both its ends by relaxations in short steps, and gave the vibrations, by differences of its forces. Its basis is def2-SVP on H to F, and def2-TZVP on heavier atoms without the main groups' f functions, with diffuse functions on N, chalcogens and halogens. Every structure, vibration and energy here is from DFT or beyond. ", "energies": "Final energies are single points by PySCF, in the def2-TZVPD basis with density fitting, in SMD's continuum of water at 25 °C, with SMD18's radii for Br and I and at least 2 Å for each metal. Elements past Kr have def2's scalar-relativistic core potentials, and there is no other relativity, no spin–orbit coupling and no counterpoise correction. The second continuum is C-PCM, with 1.2 times the van der Waals radii (1.32 Å for H, and at least 2.4 Å for metals) and no surface tensions. The values in a vacuum are on the same structures. There most ions with two or more negative charges don't bind their last electrons, which only the basis holds in. CCSD(T) is a composite estimate of its basis limit in a vacuum, with ωB97M-V's solvation energy added: Hartree–Fock in quadruple zeta, MP2's correlation extrapolated from triple and quadruple zeta (both by PySCF), and Psi4's DLPNO-CCSD(T) less its local MP2 in triple zeta, with its normal cut-offs, but for a tight one on pairs and looser ones on triples. The bases are jun-cc-pV(n+d)Z for H, B to F and Al to Cl, cc-pwCVnZ for the d block, and aug-cc-pwCVnZ less its highest diffuse shell for the heavier p block, with core potentials from Cu on. The d block's outer cores and the heavier p block's d shells are correlated, and other cores are frozen. On 14 small reactions of ours, the local approximation was 0.014 eV (0.6% of their mean size) from canonical CCSD(T) on average, and at most 0.04 eV (3%), and bound every complex a little too weakly.", "charges_and_bond_orders": "Charges, Wiberg's bond orders (both in intrinsic atomic orbitals) and frontier levels are ωB97M-V's in SMD. Atoms are numbered by their lines in that point's own structure, and angles are in degrees.", "free_energies": "A free energy adds to each method's energy the zero-point and thermal terms of a rigid rotor and harmonic oscillator, with Grimme's free-rotor entropy for soft modes, at 1 mol/L. Each state is the lowest arrangement that was found for it, with no symmetry number or entropy of conformers, so values are for one bond. Changes of conformer and of hydrogen bonds, the moves of protons away from an intermediate's centre or within the reactants' and products' complexes, and a metal's uptake of water are all taken to be fast.", "barriers_and_rates": "The barrier is the largest rise in free energy along the path, from the separate reactants, their complex, or any intermediate that is reached before that rise's top. B3LYP-D4, with estimated thermal terms, judges which minima off the path are so reached. But where such a minimum seemed deep enough to raise the barrier, and its way in lay within about 30 kJ/mol of that top, ωB97M-V at 25 °C settles it for all methods. Every method's barrier is along the path that is lowest by ωB97M-V, which needn't be its own lowest. Rates are Eyring's, with no tunnelling or recrossing. The continuum is that of pure water at 25 °C at every temperature, which is a rough stand-in for a hot or concentrated bath, and its own entropy is counted in the energy. Bringing molecules together costs a gas's entropy here, so a barrier from the separate reactants probably grows too fast with temperature, by roughly 15 kJ/mol in 100 K, and these rates give no reliable activation energy."}, "known_errors": "These calculations missed their check against measurements, in every method. On 31 measured rates of molecules in water, ωB97M-V's barriers are 13 kJ/mol (17%) off on average, which is over a hundredfold in rate. It orders 49 of 53 clearly different pairs of molecules' rates rightly, but its differences are about as far off as the measured ones are large. Against 19 etch rates of Si, Ge and their compounds, each taken as one site's barrier, it's 27 kJ/mol (30%) off, and orders only 16 of 21 clear pairs rightly, so it doesn't predict selectivities. Its 22 activation energies are 30 kJ/mol (51%) too low on average. No molecule tested an oxidation, fluoride's attack on Si, or any bond of Si or Ge but Si–O, and nothing tested HfO₂, ZrO₂, a low-k film or any III–V compound but AlN. For metals, ωB97M-V's barriers are 15 kJ/mol (29%) too low on average for eight exchanges on dissolved Al and Ga. Against nine etch rates of metals' oxides they are 44 (54%) too low, and order only 8 of 14 clear pairs rightly. In our own tests, three new searches in place of the one, with an earlier and less thorough way of following them up, moved 102 barriers by 4 kJ/mol (6%) on average, 13 of them by over 10, and by at most 26. Converging and vibrating the structures again in a triple-zeta basis on every atom moved 21 smaller cases' barriers by 1.2 kJ/mol (1.4%) on average, and by at most 4. The forces leave out the grid's response. Adding it, on a finer grid, moved 34 structures' free energies by 0.3 kJ/mol on average (0.4% of a typical barrier), and by at most 3.", "separate_reactants": {"about": "The zero of every level is the cluster alone at 1 mol/L, and the etchant together with its waters at 1 mol/L, each in the continuum. Its metal has taken up no more water there, so the other levels include any that it then binds.", "cluster": {"centre": "Cd2", "centre's_charge": 1.44, "centre's_neighbours": [{"atoms": "Cd2–S5", "group": "SH, which leaves", "length_ang": 2.434, "bond_order": 0.43, "charge": -0.8, "hydrogen_bonds_accepted": 0}, {"atoms": "Cd2–O1", "group": "OH", "length_ang": 2.106, "bond_order": 0.26, "charge": -1.19, "hydrogen_bonds_accepted": 0, "angle_from_the_leaving_atom": 153}, {"atoms": "Cd2–O3", "group": "OH₂", "length_ang": 2.428, "bond_order": 0.06, "charge": -0.82, "hydrogen_bonds_accepted": 0, "angle_from_the_leaving_atom": 102}, {"atoms": "Cd2–O4", "group": "OH₂", "length_ang": 2.427, "bond_order": 0.06, "charge": -0.82, "hydrogen_bonds_accepted": 0, "angle_from_the_leaving_atom": 107}], "highest_filled_eV": -8.854, "lowest_empty_eV": 0.492, "imaginary_modes_counted_as_real_per_cm": ["48i", "17i"]}, "etchant_with_its_waters": {"molecules": "HF + 3 H₂O", "highest_filled_eV": -11.694}}, "mechanism": "binding first: the metal takes a new group, beside its waters or in place of one, and the bond breaks afterwards", "lowest_path_found": [{"point": "the reactants' complex", "molecules": "CdH₁₁SO₅⁺ + F⁻ + H₂O", "free_energy_at_25_C_kJ_per_mol": {"ωB97M-V": -41.2, "PBE0-D3(BJ)": -31.9, "r²SCAN-D4": -42.6, "LC-ωPBE-D3(BJ)": -36.7, "ωB97M-V in C-PCM": -54.0}, "energy_without_thermal_terms_by_ωB97M-V_kJ_per_mol": -105.4, "centre": "Cd2", "centre's_charge": 1.49, "centre's_neighbours": [{"atoms": "Cd2–S5", "group": "SH, which leaves", "length_ang": 2.495, "bond_order": 0.37, "charge": -0.83, "hydrogen_bonds_accepted": 0}, {"atoms": "Cd2–O1", "group": "OH₂", "length_ang": 2.471, "bond_order": 0.07, "charge": -0.81, "hydrogen_bonds_accepted": 0, "angle_from_the_leaving_atom": 99}, {"atoms": "Cd2–O3", "group": "OH₂", "length_ang": 2.362, "bond_order": 0.1, "charge": -0.84, "hydrogen_bonds_accepted": 0, "angle_from_the_leaving_atom": 175}, {"atoms": "Cd2–O4", "group": "OH₂", "length_ang": 2.413, "bond_order": 0.08, "charge": -0.85, "hydrogen_bonds_accepted": 0, "angle_from_the_leaving_atom": 100}, {"atoms": "Cd2–O8", "group": "OH₂", "length_ang": 2.41, "bond_order": 0.08, "charge": -0.84, "hydrogen_bonds_accepted": 0, "angle_from_the_leaving_atom": 102}, {"atoms": "Cd2–O9", "group": "OH₂", "length_ang": 2.462, "bond_order": 0.07, "charge": -0.81, "hydrogen_bonds_accepted": 0, "angle_from_the_leaving_atom": 99}]}, {"point": "saddle 1", "what": "Between the two ends of its descents, Cd2–F6 forms.", "unstable_mode_per_cm": "66i", "that_mode_mostly_changes": ["Cd2–F6"], "free_energy_at_25_C_kJ_per_mol": {"ωB97M-V": -29.0, "PBE0-D3(BJ)": -22.4, "r²SCAN-D4": -33.0, "LC-ωPBE-D3(BJ)": -24.6, "ωB97M-V in C-PCM": -37.7}, "energy_without_thermal_terms_by_ωB97M-V_kJ_per_mol": -99.1, "centre": "Cd2", "centre's_charge": 1.48, "centre's_neighbours": [{"atoms": "Cd2–S5", "group": "SH, which leaves", "length_ang": 2.471, "bond_order": 0.41, "charge": -0.81, "hydrogen_bonds_accepted": 0}, {"atoms": "Cd2–O1", "group": "OH₂", "length_ang": 2.367, "bond_order": 0.1, "charge": -0.83, "hydrogen_bonds_accepted": 0, "angle_from_the_leaving_atom": 159}, {"atoms": "Cd2–O3", "group": "OH₂", "length_ang": 2.382, "bond_order": 0.08, "charge": -0.81, "hydrogen_bonds_accepted": 0, "angle_from_the_leaving_atom": 115}, {"atoms": "Cd2–O4", "group": "OH₂", "length_ang": 2.418, "bond_order": 0.08, "charge": -0.83, "hydrogen_bonds_accepted": 0, "angle_from_the_leaving_atom": 101}, {"atoms": "Cd2–F6", "group": "F", "length_ang": 2.743, "bond_order": 0, "charge": -0.71, "hydrogen_bonds_accepted": 3, "angle_from_the_leaving_atom": 99}, {"atoms": "Cd2–O8", "group": "OH₂", "length_ang": 2.413, "bond_order": 0.08, "charge": -0.84, "hydrogen_bonds_accepted": 0, "angle_from_the_leaving_atom": 96}]}, {"point": "intermediate 1", "what": "an intermediate with the bond whole, and a new group other than water on the metal", "molecules": "CdH₅SO₂F + 4 H₂O", "free_energy_at_25_C_kJ_per_mol": {"ωB97M-V": -39.5, "PBE0-D3(BJ)": -41.0, "r²SCAN-D4": -43.5, "LC-ωPBE-D3(BJ)": -35.7, "ωB97M-V in C-PCM": -45.7}, "energy_without_thermal_terms_by_ωB97M-V_kJ_per_mol": -115.7, "centre": "Cd2", "centre's_charge": 1.47, "centre's_neighbours": [{"atoms": "Cd2–S5", "group": "SH, which leaves", "length_ang": 2.436, "bond_order": 0.46, "charge": -0.79, "hydrogen_bonds_accepted": 0}, {"atoms": "Cd2–O3", "group": "OH₂", "length_ang": 2.303, "bond_order": 0.11, "charge": -0.85, "hydrogen_bonds_accepted": 0, "angle_from_the_leaving_atom": 125}, {"atoms": "Cd2–O4", "group": "OH₂", "length_ang": 2.326, "bond_order": 0.1, "charge": -0.84, "hydrogen_bonds_accepted": 0, "angle_from_the_leaving_atom": 120}, {"atoms": "Cd2–F6", "group": "F", "length_ang": 2.218, "bond_order": 0.11, "charge": -0.76, "hydrogen_bonds_accepted": 2, "angle_from_the_leaving_atom": 124}]}, {"point": "saddle 2", "what": "Between the two ends of its descents, Cd2–S5 breaks.", "unstable_mode_per_cm": "51i", "that_mode_mostly_changes": ["Cd2–S5"], "free_energy_at_25_C_kJ_per_mol": {"ωB97M-V": 22.8, "PBE0-D3(BJ)": 27.4, "r²SCAN-D4": 17.3, "LC-ωPBE-D3(BJ)": 27.1, "ωB97M-V in C-PCM": 16.1}, "energy_without_thermal_terms_by_ωB97M-V_kJ_per_mol": -49.9, "centre": "Cd2", "centre's_charge": 1.59, "centre's_neighbours": [{"atoms": "Cd2–S5", "group": "SH, which leaves", "length_ang": 3.556, "bond_order": 0.03, "charge": -0.8, "hydrogen_bonds_accepted": 2}, {"atoms": "Cd2–O1", "group": "OH₂", "length_ang": 2.301, "bond_order": 0.12, "charge": -0.83, "hydrogen_bonds_accepted": 0, "angle_from_the_leaving_atom": 59}, {"atoms": "Cd2–O3", "group": "OH₂", "length_ang": 2.333, "bond_order": 0.12, "charge": -0.82, "hydrogen_bonds_accepted": 0, "angle_from_the_leaving_atom": 91}, {"atoms": "Cd2–O4", "group": "OH₂", "length_ang": 2.305, "bond_order": 0.12, "charge": -0.83, "hydrogen_bonds_accepted": 0, "angle_from_the_leaving_atom": 59}, {"atoms": "Cd2–F6", "group": "F", "length_ang": 2.19, "bond_order": 0.14, "charge": -0.76, "hydrogen_bonds_accepted": 2, "angle_from_the_leaving_atom": 176}, {"atoms": "Cd2–O8", "group": "OH₂", "length_ang": 2.33, "bond_order": 0.12, "charge": -0.82, "hydrogen_bonds_accepted": 0, "angle_from_the_leaving_atom": 86}]}, {"point": "the products' complex", "molecules": "CdH₁₀O₅F⁺ + HS⁻ + H₂O", "free_energy_at_25_C_kJ_per_mol": {"ωB97M-V": 11.9, "PBE0-D3(BJ)": 22.6, "r²SCAN-D4": 9.5, "LC-ωPBE-D3(BJ)": 16.8, "ωB97M-V in C-PCM": 2.5}, "energy_without_thermal_terms_by_ωB97M-V_kJ_per_mol": -49.9, "centre": "Cd2", "centre's_charge": 1.59, "centre's_neighbours": [{"atoms": "Cd2–S5", "group": "SH, which leaves", "length_ang": 4.241, "bond_order": 0, "charge": -0.81, "hydrogen_bonds_accepted": 2}, {"atoms": "Cd2–O1", "group": "OH₂", "length_ang": 2.333, "bond_order": 0.11, "charge": -0.83, "hydrogen_bonds_accepted": 0}, {"atoms": "Cd2–O3", "group": "OH₂", "length_ang": 2.378, "bond_order": 0.09, "charge": -0.8, "hydrogen_bonds_accepted": 0}, {"atoms": "Cd2–O4", "group": "OH₂", "length_ang": 2.37, "bond_order": 0.1, "charge": -0.83, "hydrogen_bonds_accepted": 0}, {"atoms": "Cd2–F6", "group": "F", "length_ang": 2.188, "bond_order": 0.14, "charge": -0.81, "hydrogen_bonds_accepted": 1}, {"atoms": "Cd2–O8", "group": "OH₂", "length_ang": 2.347, "bond_order": 0.11, "charge": -0.83, "hydrogen_bonds_accepted": 0}, {"atoms": "Cd2–O9", "group": "OH₂", "length_ang": 2.377, "bond_order": 0.09, "charge": -0.8, "hydrogen_bonds_accepted": 0}], "imaginary_modes_counted_as_real_per_cm": ["26i"]}], "barrier": {"at_25_C_kJ_per_mol": {"ωB97M-V": 63.9, "PBE0-D3(BJ)": 68.4, "r²SCAN-D4": 60.8, "LC-ωPBE-D3(BJ)": 63.8, "ωB97M-V in C-PCM": 70.1}, "range_over_the_methods_kJ_per_mol": 9.3, "that_range_as_percent_of_ωB97M-V's_barrier": 15, "by_ωB97M-V_it_runs": "from the reactants' complex to saddle 2", "its_parts_by_ωB97M-V_kJ_per_mol": {"energy_in_a_vacuum": 37.0, "the_continuum": 18.5, "zero_point_energy": 3.4, "thermal_enthalpy": -6.7, "minus_T_times_entropy": 11.8}, "the_same_rise_by_the_structures'_B3LYP-D4_kJ_per_mol": 62.9}, "rates": [{"celsius": 25, "barrier_by_ωB97M-V_kJ_per_mol": 63.9, "log10_of_the_rate_per_second_with_1_mol_per_L_of_etchant": {"ωB97M-V": 1.6, "PBE0-D3(BJ)": 0.8, "r²SCAN-D4": 2.1, "LC-ωPBE-D3(BJ)": 1.6, "ωB97M-V in C-PCM": 0.5}}, {"celsius": 80, "barrier_by_ωB97M-V_kJ_per_mol": 65.5, "log10_of_the_rate_per_second_with_1_mol_per_L_of_etchant": {"ωB97M-V": 3.2, "PBE0-D3(BJ)": 2.7, "r²SCAN-D4": 3.8, "LC-ωPBE-D3(BJ)": 3.2, "ωB97M-V in C-PCM": 2.3}}], "another_path": {"mechanism": "direct: no adduct of the new group was found to lie on the path", "points": ["the reactants' complex", {"point": "saddle 3", "what": "Between the two ends of its descents, Cd2–O3 forms, Cd2–F6 forms and Cd2–S5 breaks.", "unstable_mode_per_cm": "73i", "that_mode_mostly_changes": ["Cd2–S5"], "free_energy_at_25_C_kJ_per_mol": {"ωB97M-V": 26.2, "PBE0-D3(BJ)": 37.8, "r²SCAN-D4": 21.6, "LC-ωPBE-D3(BJ)": 33.7, "ωB97M-V in C-PCM": 16.0}, "energy_without_thermal_terms_by_ωB97M-V_kJ_per_mol": -43.5, "centre": "Cd2", "centre's_charge": 1.57, "centre's_neighbours": [{"atoms": "Cd2–S5", "group": "SH, which leaves", "length_ang": 3.347, "bond_order": 0.06, "charge": -0.81, "hydrogen_bonds_accepted": 2}, {"atoms": "Cd2–O3", "group": "OH₂", "length_ang": 2.484, "bond_order": 0.07, "charge": -0.82, "hydrogen_bonds_accepted": 0, "angle_from_the_leaving_atom": 144}, {"atoms": "Cd2–O4", "group": "OH₂", "length_ang": 2.355, "bond_order": 0.1, "charge": -0.8, "hydrogen_bonds_accepted": 0, "angle_from_the_leaving_atom": 87}, {"atoms": "Cd2–F6", "group": "F", "length_ang": 2.265, "bond_order": 0.11, "charge": -0.78, "hydrogen_bonds_accepted": 2, "angle_from_the_leaving_atom": 149}, {"atoms": "Cd2–O7", "group": "OH₂", "length_ang": 2.339, "bond_order": 0.11, "charge": -0.83, "hydrogen_bonds_accepted": 0, "angle_from_the_leaving_atom": 90}, {"atoms": "Cd2–O8", "group": "OH₂", "length_ang": 2.37, "bond_order": 0.11, "charge": -0.82, "hydrogen_bonds_accepted": 0, "angle_from_the_leaving_atom": 63}, {"atoms": "Cd2–O9", "group": "OH₂", "length_ang": 2.357, "bond_order": 0.11, "charge": -0.82, "hydrogen_bonds_accepted": 0, "angle_from_the_leaving_atom": 63}]}, "the products' complex"], "barrier_at_25_C_kJ_per_mol": {"ωB97M-V": 67.3, "PBE0-D3(BJ)": 78.7, "r²SCAN-D4": 65.1, "LC-ωPBE-D3(BJ)": 70.3, "ωB97M-V in C-PCM": 69.9}}, "net_reaction": {"about": "That bond's reaction with the neutral reagent, between separate molecules in the continuum with no explicit water, each at 1 mol/L but for water, which is pure. Against eight measured equilibria, ωB97M-V's net reactions are 28 kJ/mol (109%) too favourable for the four in which HF replaces a borate's OH, and 6 (47%) off on average for the rest. Against the NBS tables (Wagman et al., J. Phys. Chem. Ref. Data 11, Suppl. 2, 1982), ωB97M-V in SMD hydrates a lone HF 14 kJ/mol (43%) too weakly, and a water 4 kJ/mol (16%) too strongly, which by itself makes the side with HF too high.", "smiles": "F + [OH][Cd](<-[OH2])(<-[OH2])[SH] >> S + [OH][Cd](<-[OH2])(<-[OH2])[F]", "free_energy_at_25_C_kJ_per_mol": {"ωB97M-V": 23.5, "PBE0-D3(BJ)": 32.6, "r²SCAN-D4": 24.7, "LC-ωPBE-D3(BJ)": 18.9, "CCSD(T)": 27.2, "ωB97M-V in C-PCM": 28.2}, "energy_without_thermal_terms_by_ωB97M-V_kJ_per_mol": 30.0}, "starts_in_the_search": 10311, "series": ["Cd(OH)(H₂O)₂ bound to a chalcogen, in which what changes is the group that leaves", "Cd(OH)(H₂O)₂–SH with each etchant"], "structures_ang": {"the separate cluster": ["O -1.230 -1.822 -0.139", "Cd -0.392 0.016 0.456", "O -0.265 1.089 -1.719", "O 1.861 -0.698 -0.098", "S -0.197 1.925 1.953", "H -2.019 -1.991 0.397", "H -0.270 0.427 -2.430", "H -1.048 1.638 -1.887", "H 1.962 -1.656 0.026", "H 2.520 -0.301 0.495", "H -0.922 1.372 2.946"], "the reactants' complex": ["O 0.994 2.232 1.376", "Cd 0.292 0.785 -0.500", "O -0.855 -0.177 1.327", "O 2.051 -0.721 0.178", "S 1.457 1.985 -2.351", "F 0.669 -2.190 1.774", "O -0.290 -3.347 -0.331", "O -0.768 -1.042 -1.662", "O -1.866 1.970 -0.554", "H 0.264 2.368 2.003", "H -1.717 -0.507 1.033", "H -0.328 -0.993 1.582", "H 2.737 -0.235 0.659", "H 1.622 -1.329 0.850", "H 0.508 2.932 -2.492", "H 1.219 3.122 1.061", "H 0.064 -2.980 0.529", "H -1.101 -3.822 -0.097", "H -0.385 -1.137 -2.547", "H -0.607 -1.914 -1.207", "H -1.790 2.839 -0.979", "H -2.170 2.161 0.348"], "saddle 1": ["O 0.372 0.178 -1.937", "Cd 0.539 -0.576 0.300", "O 2.149 -2.137 -0.502", "O -1.182 -2.075 -0.497", "S 0.143 -0.649 2.738", "F -1.158 1.473 -0.364", "O 0.548 3.151 0.614", "O 2.282 1.092 0.365", "O -3.121 -0.209 -0.279", "H -0.107 -0.470 -2.477", "H 2.671 -2.520 0.222", "H 2.803 -1.710 -1.080", "H -1.994 -1.508 -0.402", "H -1.302 -2.806 0.130", "H -0.987 -1.379 2.642", "H -3.536 -0.186 0.596", "H -0.186 2.561 0.284", "H 0.332 3.340 1.539", "H 2.717 1.174 -0.498", "H 1.761 1.931 0.477", "H -2.426 0.508 -0.263", "H -0.318 0.816 -1.607"], "intermediate 1": ["O -0.011 2.405 0.924", "Cd -2.001 -0.561 0.123", "O -0.607 -0.081 1.893", "O -0.384 -1.891 -0.889", "S -4.293 -1.355 0.341", "F -1.406 1.257 -1.000", "O 1.532 -1.550 1.045", "O 0.586 0.250 -2.322", "O 2.636 0.387 -0.492", "H -0.494 3.152 1.308", "H -0.324 0.854 1.723", "H 0.205 -0.626 1.744", "H 0.328 -1.975 -0.210", "H 0.013 -1.307 -1.577", "H -4.400 -0.978 1.632", "H -0.551 2.115 0.144", "H 2.053 -0.866 0.545", "H 2.174 -2.115 1.500", "H -0.186 0.743 -1.929", "H 0.627 0.491 -3.259", "H 2.555 1.242 -0.042", "H 1.947 0.409 -1.201"], "saddle 2": ["O -0.667 2.286 -0.213", "Cd -0.147 0.051 -0.050", "O 0.369 -0.036 -2.323", "O -1.827 -1.495 -0.364", "S -3.470 1.096 -0.760", "F 1.915 -0.463 0.482", "O 2.887 -0.904 -1.915", "O -0.773 0.127 2.194", "O 1.666 -0.602 3.091", "H -0.271 2.696 -1.000", "H 1.304 -0.373 -2.368", "H -0.176 -0.700 -2.776", "H -2.546 -0.820 -0.564", "H -1.710 -2.007 -1.182", "H -3.859 1.158 0.530", "H -1.638 2.145 -0.438", "H 3.584 -0.267 -2.134", "H 2.676 -0.748 -0.959", "H 0.038 -0.143 2.703", "H -1.445 -0.546 2.388", "H 1.920 -0.556 2.133", "H 2.170 0.102 3.526"], "the products' complex": ["O -1.466 1.592 0.545", "Cd -0.345 -0.432 0.246", "O -2.296 -1.131 -0.919", "O 0.512 0.508 -1.755", "S 0.892 3.473 1.345", "F 0.647 -2.348 -0.120", "O 1.955 -1.725 -2.256", "O 1.442 0.409 1.515", "O -1.409 -1.278 2.196", "H -2.096 1.545 1.281", "H -2.410 -0.631 -1.744", "H -2.227 -2.059 -1.198", "H 1.081 1.267 -1.553", "H 1.117 -0.203 -2.092", "H 1.300 3.587 0.064", "H -0.780 2.276 0.824", "H 1.648 -2.256 -3.006", "H 1.478 -2.089 -1.455", "H 1.375 1.414 1.487", "H 2.295 0.195 1.105", "H -1.960 -0.597 2.617", "H -0.754 -1.519 2.872"], "saddle 3": ["O 3.333 -0.723 0.631", "Cd -0.154 -0.057 -0.174", "O 0.620 -0.240 -2.527", "O -2.024 -1.333 -0.825", "S -2.229 1.596 1.867", "F 1.270 -1.786 -0.505", "O 1.606 1.336 0.482", "O -0.336 -0.844 2.055", "O -1.181 1.886 -1.025", "H 2.613 -1.236 0.163", "H 1.153 -0.976 -2.154", "H 1.259 0.457 -2.742", "H -2.731 -0.753 -1.153", "H -2.413 -1.790 -0.061", "H -3.302 0.863 1.502", "H 4.077 -0.693 0.011", "H 1.433 1.740 1.347", "H 2.365 0.707 0.621", "H -0.789 -1.702 2.097", "H -1.028 -0.161 2.283", "H -1.702 2.037 -0.185", "H -1.840 1.673 -1.707"]}, "run_times": ["search by a learned potential (OrbMol-v2) plus a model of solvation, 6 runs (11 to 22 atoms): 93 to 1,365 s each on 16 vCPUs (AMD EPYC, Intel Xeon).", "convergence of saddles, with the descents to their ends, by B3LYP-D4 in C-PCM water, in PySCF, 7 runs (22 atoms): 265 to 1,105 s each on 8 vCPUs (AMD EPYC, Intel Xeon).", "relaxation of the lowest candidates by B3LYP-D4 in C-PCM water, in PySCF, 5 runs (22 atoms): 141 to 471 s each on 8 vCPUs (AMD EPYC, Intel Xeon).", "vibrations by B3LYP-D4 in C-PCM water, in PySCF, 8 runs (22 atoms): 289 to 590 s each on 16 vCPUs (AMD EPYC, Intel Xeon).", "def2-TZVPD single points in PySCF, in four functionals in SMD water, and in ωB97M-V also in C-PCM and a vacuum, 19 runs (2 to 22 atoms): 11 to 663 s each on 4 vCPUs (AMD EPYC, Intel Xeon).", "relaxation of the lowest candidates by B3LYP-D4 in C-PCM water, in PySCF, 9 runs (2 to 11 atoms): 12 to 227 s each on 4 vCPUs (AMD EPYC, Intel Xeon).", "vibrations by B3LYP-D4 in C-PCM water, in PySCF, 6 runs (2 to 11 atoms): 7 to 230 s each on 4 vCPUs (AMD EPYC, Intel Xeon).", "search by a learned potential (OrbMol-v2) plus a model of solvation, 3 runs (2 to 10 atoms): 11 to 213 s each on 4 vCPUs (AMD EPYC)."]}